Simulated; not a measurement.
{"formula": "Ti4Ga5Al", "space_group": "P4/m", "property": "pair of antisites", "of": {"defect": "Al and Ga on each other's sites", "charge": 0}, "method": {"name": "r²SCAN supercell, relaxed in a fixed cell", "program": "dft", "known_error": "It wasn't checked against measurement; in our tests larger cells changed it by up to 0.52 eV, and may change it by more where the two atoms aren't neighbours or leave their sites."}, "notes": ["Two nearby atoms of unlike elements, from among Al, Ga and Ti, were exchanged in a supercell of 60 atoms that repeats every 9.7 Å, and all atoms were relaxed in the fixed cell.", "An element's sites are numbered in the order in which the structure lists them."], "structure": {"cell": {"a": 6.243, "c": 4}, "sites": [["Ti", "4j", 0.1952, 0.3725, 0], ["Ga", "1a", 0, 0, 0], ["Ga", "4k", 0.1068, 0.681, 0.5], ["Al", "1d", 0.5, 0.5, 0.5]], "relaxed_in": "r²SCAN", "starting_structure": "a calculated one, made by putting other elements into a structure from the Materials Project or the Crystallography Open Database and relaxing it with the learned potential PET-OMat"}, "values": {"energy_to_exchange_two_nearby_atoms_eV": 0.04}, "ground_state": {"method": "r²SCAN", "program": "dft", "energy_above_hull_meV_per_atom": 0, "magnetic_order": "none"}, "notes_on_the_results": {"notes": ["The cheapest pair is Al–Ga2 (2.70 Å), whose exchange takes 0.04 eV.", "The mean distance to the atoms that were nearest to each site goes from 2.82 to 2.82 Å with Ga on Al's site (8 Ti, 1 Al and 3 Ga, which end at 2.73 to 2.88 Å) and from 2.77 to 2.78 Å with Al on Ga2's site (6 Ti and 4 Ga, which end at 2.63 to 2.87 Å).", "A learned potential (PET-OMat) gave DFT its first guesses, and found no other low minimum by pushing the atoms around this pair, leaving aside any in which it goes back. Also relaxed: Al–Ga1 (4.85 Å), 0.05 eV higher. Further pairs were relaxed only with that potential, which puts Ga1–Ti (2.63 Å), Al–Ti (2.87 Å), Ga2–Ti (2.71 Å) and 2 more higher, though it can misrank them."]}, "run_times": {"this_property": ["The learned potential PET-OMat, relaxations of a supercell with an antisite pair (60 atoms, 7 defect positions): 30 s on 16 vCPUs (AMD EPYC).", "r²SCAN relaxation in a fixed cell, 3 runs (60 atoms, 3×3×3 k-mesh, 3 steps): 30 to 51 s each on 16 vCPUs (AMD EPYC), summing to 2.2 min.", "r²SCAN single point, 7 runs: from 40 s (10 atoms, 1,008 k-points) to 5.9 min (60 atoms, 168 k-points) on 16 vCPUs (AMD EPYC), summing to 16 min.", "r²SCAN single point (10 atoms, 162 k-points): 13 s on 4 vCPUs (AMD EPYC).", "Together these used 5.1 vCPU-hours.", "Its runs, timed or not, include those on the perfect crystal."]}}